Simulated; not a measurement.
{"formula": "Gd2OSeF2", "space_group": "P6_3/m", "property": "Bader charges", "method": {"name": "r²SCAN, with Bader's analysis of the density", "program": "our DFT code", "known_error": "In our tests on over 100 crystals, our DFT code's and VASP's mean charges of an element differed by 0.01 e in the median, and by about 0.3 e at most, in perchlorates, where our DFT code's match a calculation with all the electrons."}, "notes": ["Sites are numbered by element in the order of the structure's list, and are given only where an element's atoms differ by 0.05 e or more.", "A Bader charge is not an oxidation state: in a salt it's usually smaller, and in an alloy it also counts how the atoms share the space.", "Our own script averages the atoms' charges, and gives any maximum of the density on a bond between two like atoms of a non-metal or metalloid to those atoms.", "The remaining notes are on the crystal's structure and ground state.", "The gap in r²SCAN is typically 20 to 30% too narrow, by our tests.", "r²SCAN can choose the wrong magnetic order, or give one to a crystal that really has none."], "caution": "The crystal's structure or ground state is in some doubt; see the notes after the results.", "values": {"mean_charges_e": {"Gd": 2.15, "O": -1.36, "Se": -1.3, "F": -0.81}, "charges_of_unlike_sites_e": {"Gd1": 2.23, "Gd2": 2.06}, "mean_basin_volumes_Å3": {"Gd": 14.8, "O": 12.3, "Se": 30.3, "F": 12.9}}, "structure": {"cell": {"a": 13.519, "c": 3.786}, "sites": [["Gd", "6h", 0.0555, 0.2898, 0.25], ["Gd", "6h", 0.118, 0.6028, 0.25], ["O", "6h", 0.4275, 0.0147, 0.25], ["Se", "6h", 0.487, 0.2814, 0.25], ["F", "6h", 0.0667, 0.7514, 0.25], ["F", "6h", 0.2089, 0.1071, 0.25]], "relaxed_in": "r²SCAN", "starting_structure": "a calculated one from the Materials Project"}, "ground_state": {"method": "r²SCAN", "program": "our DFT code", "energy_above_hull_meV_per_atom": 0, "magnetic_order": "antiferromagnetic", "kind_of_order_is_decided_in_this_method": false}, "notes_on_the_results": {"notes": ["The remaining notes are on the crystal's structure and ground state.", "The magnetic order is undecided, since the lowest states are too close to rank with confidence."]}, "run_times": {"this_property": ["Our DFT code, r²SCAN single point with Bader charges (36 atoms, 90 k-points, spin-polarised): 7.6 min on 16 vCPUs (AMD EPYC)."]}}